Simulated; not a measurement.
{"formula": "CH3KN2O", "space_group": "Pbca", "property": "band gap under pressure", "method": {"name": "r²SCAN+rVV10, from cells of slightly less and more volume with the shape and atoms relaxed, at 0 K", "program": "dft", "known_error": "In our tests of r²SCAN on nine mostly stiff crystals without moments, the gap's dE/d ln V was on average 1.0 eV from the measured one and its dE/dP 7 meV per GPa, though a soft crystal's error per GPa can be many times that."}, "notes": ["The remaining notes are on the crystal's structure and ground state.", "The gap in r²SCAN+rVV10 is typically 20 to 30% too narrow, by our tests."], "structure": {"cell": {"a": 7, "b": 7.096, "c": 13.443}, "sites": [["K", "8c", 0.1036, 0.046, 0.1913], ["C", "8c", 0.1157, 0.2124, 0.4042], ["O", "8c", 0.0365, 0.6237, 0.1229], ["N", "8c", 0.155, 0.2089, 0.5054], ["N", "8c", 0.2206, 0.1928, 0.8401], ["H", "8c", 0.108, 0.0918, 0.5422], ["H", "8c", 0.167, 0.6328, 0.8763], ["H", "8c", 0.2156, 0.7417, 0.0279]], "relaxed_in": "r²SCAN+rVV10", "starting_structure": "a calculated one from the Materials Project"}, "values": {"gap_slope_with_pressure_meV_per_GPa": 145, "gap_slope_with_log_volume_eV": -3.62, "least_direct_gap_slope_with_log_volume_eV": -3.62, "hydrostatic_bulk_modulus_GPa": 24.9}, "ground_state": {"method": "r²SCAN+rVV10", "program": "dft", "energy_above_hull_meV_per_atom": 31, "band_gap_eV": 5.03, "magnetic_order": "none"}, "notes_on_the_results": {"notes": ["With 2% less and more volume (steps of 0.02 in ln V), and the shape and atoms relaxed, the pressure changes by +0.54 and −0.46 GPa, which is a bulk modulus of 24.9 GPa. Each 1% of volume changes a by 0.37%, b by 0.45% and c by 0.18%.", "The r²SCAN+rVV10 gap changes by +74 meV when squeezed and by −71 meV when stretched, so dE/d ln V is −3.62 eV and dE/dP is 145.4 meV per GPa.", "The gap stays direct, so the least direct gap has nearly the same slope."]}, "run_times": {"this_property": ["r²SCAN+rVV10 relaxation in a fixed cell, 8 runs (64 atoms, 64 k-points): from 30 s (2 steps) to 64 s (6 steps) on 16 vCPUs (AMD EPYC), summing to 6.5 min.", "r²SCAN+rVV10 single point with band energies, 3 runs (64 atoms, 18 k-points, bands at 33 k-points): 19 to 20 s each on 16 vCPUs (AMD EPYC), summing to 59 s.", "Together these used 2.0 vCPU-hours."]}}